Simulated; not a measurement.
{"formula": "Tl2PbNiO6", "space_group": "C2", "property": "relaxed structure and formation energy", "method": {"name": "r²SCAN+U (U = 2.4 eV on Ni)", "program": "dft", "known_error": "On oxides and halides with a U in our tests, it missed measured formation enthalpies by 0.03 eV per atom and volumes by 1% on average. Its competing phases and elements may have used any of our builds. Put on one zero, their energies agreed within 0.13 meV per atom in nine of ten, but about one magnetic run in fifty ended in another state."}, "notes": ["A learned potential took the relaxation's first steps, and DFT finished it. No distortion of lower symmetry was looked for, except any that an order of spins or orbitals brings, so the crystal may be unstable against one.", "The values with spin–orbit coupling rest on a further run, with no atom moved and the spins started along c. All the others leave it out. In our tests on four compounds of Pb, formation energies lay 0.12 eV per atom below measured enthalpies on average without the coupling, and 0.03 below with it.", "The hull is built from a list of measured and predicted phases of these elements, in the same method. Most of those were relaxed by a learned potential and then loosely by DFT, which in a few left the potential's cell as it was.", "The energies of the metals with a U, and of O₂, F₂ and Cl₂, each have a shift that is fitted to measured formation enthalpies.", "A label such as O1 counts that element's sites, in the structure's order.", "The formation energy is relative to hcp Tl, fcc Pb, Ni's fitted energy and O₂'s fitted energy.", "Our list of phases has no other structure of this formula, so none was compared.", "r²SCAN+U can choose the wrong magnetic order, or give one to a crystal that really has none."], "caution": "Some of these results are doubtful; see the notes after them.", "structure": {"cell": {"a": 9.855, "b": 5.673, "c": 5.434, "beta": 121.95}, "sites": [["Tl", "4c", 0.2494, 0, 0.7178], ["Pb", "2a", 0, 0.9768, 0], ["Ni", "2b", 0, 0.4764, 0.5], ["O", "4c", 0.0819, 0.2366, 0.3355], ["O", "4c", 0.0827, 0.7242, 0.3495], ["O", "4c", 0.2515, 0.9345, 0.1028]], "relaxed_in": "r²SCAN+U (U = 2.4 eV on Ni)", "before_relaxation": {"source": "a calculated one from the Alexandria database", "space_group": "C2", "cell": {"a": 10.026, "b": 5.741, "c": 5.49, "beta": 121.52}, "sites": [["Tl", "4c", 0.2489, 0, 0.7159], ["Pb", "2a", 0, 0.9734, 0], ["Ni", "2b", 0, 0.4738, 0.5], ["O", "4c", 0.0821, 0.2356, 0.3349], ["O", "4c", 0.0837, 0.722, 0.3529], ["O", "4c", 0.249, 0.925, 0.0993]]}}, "values": {"formation_energy_eV_per_atom": -0.951, "energy_above_hull_meV_per_atom": 60, "band_gap_eV": 0.0, "states_at_fermi_level_per_eV_per_atom": 0.04, "unenhanced_sommerfeld_coefficient_mJ_per_K2_per_mol_of_atoms": 0.09, "density_g_per_cm3": 9.93, "volume_Å3_per_atom": 12.89, "magnetic_order": "antiferromagnetic", "kind_of_order_is_decided_in_this_method": true, "net_moment_μB_per_formula_unit": 0.0, "formation_energy_with_spin_orbit_eV_per_atom": -0.908, "band_gap_with_spin_orbit_eV": 0.0, "states_at_fermi_level_with_spin_orbit_per_eV_per_atom": 0.03, "dimensions_of_bonding": 3, "is_polar": true, "nearest_neighbours_Å": {"Ni–O": 2.0, "Tl–O": 2.11, "Pb–O": 2.14}, "neighbours": {"Tl": "6 O at 2.11 to 2.65 Å", "Pb": "6 O (2 at 2.14, 2 at 2.16 and 2 at 2.25 Å) [PbO₆ octahedron, angles 82 to 99°]", "Ni": "6 O (2 at 2.00, 2 at 2.02 and 2 at 2.26 Å) [NiO₆ octahedron, uneven bonds, angles 82 to 99°]", "O1": "1 Ni at 2.02 Å, 1 Pb at 2.14 Å and 2 Tl at 2.28 and 2.36 Å", "O2": "1 Ni at 2.00 Å, 1 Pb at 2.16 Å and 2 Tl at 2.26 and 2.38 Å", "O3": "2 Tl at 2.11 and 2.65 Å, 1 Pb at 2.25 Å and 1 Ni at 2.26 Å"}, "shortest_distances_of_other_pairs_Å": {"Tl–Ni": 3.26, "Tl–Pb": 3.34, "Tl–Tl": 3.7, "Pb–Ni": 3.93}, "lowest_mixture_of_other_formulas": [{"formula": "Tl2O3", "space_group": "Ia-3", "share_of_atoms": 0.5, "formation_energy_eV_per_atom": -0.872, "structure_is_from": "the Materials Project"}, {"formula": "PbNiO3", "space_group": "R3c", "share_of_atoms": 0.5, "formation_energy_eV_per_atom": -1.15, "structure_is_from": "the Materials Project"}], "energy_above_that_mixture_meV_per_atom": 60}, "notes_on_the_results": {"notes": ["The states at the Fermi level are averaged over about 0.1 eV. Its bands overlap so little that this average may be what gives it most of them, so they and the Sommerfeld coefficient are only rough.", "Through its 6 O, Tl shares edges with 2 Tl, 2 Pb and 2 Ni, and corners with 2 Tl (Tl–O–Tl 122°), 2 Pb and 2 Ni. Through its 6 O, Pb shares edges with 4 Tl, and corners with 4 Tl and 6 Ni. Through its 6 O, Ni shares edges with 4 Tl, and corners with 4 Tl and 6 Pb.", "The relaxed crystal is itself among the listed phases, one from Alexandria.", "Occupations of the d shells' natural orbitals, out of 1 for each spin, with U = 2.4 eV on Ni: Ni, majority 1.00 × 2, 0.99 × 2, 0.98 and minority 0.99 × 3, 0.17, 0.12.", "The electrons with a U may settle in several states, and this is the lowest that a search found in this cell.", "Any gap is under 0.05 eV, as the valence and conduction bands touch or nearly do.", "With spin–orbit coupling it has no gap, as the valence and conduction bands touch. Without it there is none, as they touch.", "The crystal comes out as a metal with its U, which suits insulators: a U favours moments, and an order of charges or orbitals that would open a gap can be missed."]}, "run_times": {"relaxation_and_ground_state": ["The learned potential PET-OMat, first guess at the structure, which DFT may not use (10 atoms): 10 s on 4 vCPUs (Intel Xeon).", "r²SCAN+U single point, 8 runs: from 11 s (10 atoms, 192 k-points, light settings) to 35 s (10 atoms, 6×6×6 k-mesh, spin-polarised, light settings) on 4 vCPUs, summing to 3.0 min.", "r²SCAN+U single point, 8 runs (spin-polarised): from 6 s (20 atoms, 96 k-points, light settings) to 41 s (20 atoms, 432 k-points) on 16 vCPUs, summing to 3.0 min.", "r²SCAN+U search for the lowest filling of the orbitals, 2 runs (spin-polarised, light settings): 28 s (10 atoms, 24 k-points) and 34 s (20 atoms, 12 k-points) on 4 vCPUs (Intel Xeon).", "r²SCAN+U relaxation, 3 runs (10 atoms): from 6 s (147 k-points, 2 steps) to 29 s (300 k-points, 9 steps) on 16 vCPUs, summing to 52 s.", "r²SCAN+U single point with band energies, 3 runs (20 atoms, 432 k-points, spin-polarised): from 1.8 min (bands at 30 k-points) to 4.4 min (bands at 455 k-points) on 16 vCPUs, summing to 8.4 min.", "r²SCAN+U single point with density of states (20 atoms, 75 k-points, 600-point k-mesh for the density of states, spin-polarised): 68 s on 16 vCPUs (AMD EPYC).", "r²SCAN+U+SOC single point with density of states (20 atoms, 75 k-points, 600-point k-mesh for the density of states): 26 min on 16 vCPUs (Intel Xeon).", "r²SCAN+U+SOC single point with band energies (20 atoms, 75 k-points, bands at 15 k-points): 2.8 min on 16 vCPUs (Intel Xeon).", "Together these used 12 vCPU-hours."]}}